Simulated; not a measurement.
{"formula": "Co5GaAl2B2", "space_group": "P4/mbm", "property": "a calculation that gave no result", "of": {"calculation": "magnetocrystalline anisotropy", "settings": {"functional": "r2SCAN", "self-consistent": false}}, "method": {"name": "magnetocrystalline anisotropy, for the crystal as relaxed in r²SCAN", "program": "dft"}, "notes": ["The remaining notes are on the crystal's structure and ground state.", "r²SCAN puts the magnetic metals Cr, Fe and Co too low in energy beside many of their compounds, so one that has been made can seem unstable, most of all where that element is among its competing phases."], "caution": "The crystal's structure or ground state is in some doubt; see the notes after the results.", "structure": {"cell": {"a": 8.484, "c": 2.789}, "sites": [["Co", "2c", 0, 0.5, 0.5], ["Co", "8j", 0.0721, 0.2172, 0.5], ["Ga", "2a", 0, 0, 0], ["Al", "4g", 0.175, 0.675, 0], ["B", "4g", 0.3762, 0.8762, 0]], "relaxed_in": "r²SCAN", "starting_structure": "a calculated one from the Alexandria database"}, "ground_state": {"method": "r²SCAN", "program": "dft", "energy_above_hull_meV_per_atom": 18, "magnetic_order": "antiferromagnetic"}, "notes_on_the_results": {"notes": ["The anisotropy is not settled, since the spins' response to spin–orbit coupling comes out unstable. An unstable response may be the method's fault, or the calculated collinear order may be no minimum.", "The remaining notes are on the crystal's structure and ground state.", "DFT often gives a metal weak moments that the real one lacks, so this one's may not be real."]}, "run_times": {"this_calculation": ["r²SCAN single point with force-theorem magnetic anisotropy, stopped by an error, 3 runs (20 atoms, 325 k-points, spin-polarised): 2.6 to 4.8 min each on 16 vCPUs (Intel Xeon), summing to 11 min."]}}